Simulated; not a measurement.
{"formula": "HfO2", "space_group": "Pca2_1", "property": "piezoelectric response", "method": {"name": "r²SCAN, from the Berry phases and stresses of strained cells, the Born charges and the vibrations at Γ, at 0 K", "program": "dft", "known_error": "In our tests of r²SCAN on three crystals like wurtzite, d₃₃ was 2 to 20% from the measured one, and a soft crystal's coefficients, or those whose electrons' and atoms' parts largely cancel, can be much further off."}, "notes": ["The coefficients are the independent ones of one domain, in Voigt's notation, with x along a and y in the plane of a and b. e is for a held strain, and d for a free crystal.", "The values leave out spin–orbit coupling.", "The remaining notes are on the crystal's structure and ground state.", "The gap in r²SCAN is typically 20 to 30% too narrow, by our tests."], "structure": {"cell": {"a": 5.247, "b": 5.03, "c": 5.059}, "sites": [["Hf", "4a", 0.0325, 0.233, 0], ["O", "4a", 0.133, 0.43, 0.3604], ["O", "4a", 0.2321, 0.9612, 0.7499]], "relaxed_in": "r²SCAN", "starting_structure": "a calculated one from the Materials Project"}, "values": {"largest_longitudinal_e_C_per_m2": 1.36, "largest_longitudinal_d_pC_per_N": 2.9, "largest_shear_d_pC_per_N": 6.5, "size_of_hydrostatic_d_pC_per_N": 6.9, "largest_longitudinal_g_mV_m_per_N": 15.8, "largest_thickness_coupling_k2_percent": 2.6, "largest_shear_thickness_coupling_k2_percent": 1.9, "largest_clamped_film_e31f_C_per_m2": 1.47, "largest_harvesting_figure_GPa": 10.9, "e_C_per_m2": {"e15": 0.29, "e24": -0.64, "e31": 1.83, "e32": 1.46, "e33": 1.29}, "d_pC_per_N": {"d15": 3.1, "d24": -6.5, "d31": 3.6, "d32": 1.7, "d33": 1.6}, "elastic_constants_GPa": {"C11": 391, "C12": 149, "C13": 112, "C22": 419, "C23": 134, "C33": 411, "C44": 97.4, "C55": 94.0, "C66": 137}}, "ground_state": {"method": "r²SCAN", "program": "dft", "energy_above_hull_meV_per_atom": 20, "magnetic_order": "none"}, "notes_on_the_results": {"notes": ["The longitudinal e is largest in size along (x, y, z) = (0.53, 0.00, 0.85), at +1.36 C/m². Of that, −0.16 comes from the electrons with the atoms held, and +1.52 from the atoms' shifts, to which the vibration at 160 cm⁻¹ (61% O and 39% Hf, by kinetic energy) gives +1.03.", "A plate's most nearly longitudinal thickness vibration has a coupling k² of up to 2.6%, with the plate's normal along (x, y, z) = (0.66, 0.00, 0.75). Along it, the static permittivity with the cell held is 20.8, and the stiffness against stretching is 353 GPa. A shear thickness vibration's k² is up to 1.9%, with the normal along b.", "In a film that its substrate holds in the plane, the transverse coefficient e₃₁,f, which is the charge on its faces for a stretch in the plane, is up to 1.47 C/m² in size, with the film's normal along c. The harvesting figure e₃₁,f²/ε is up to 10.9 GPa, with the normal along c, where the film's relative permittivity is 22.5.", "In size, the largest longitudinal d is 2.9 pC/N, along (x, y, z) = (0.75, 0.00, 0.66). The largest voltage coefficient g of a plate with electrodes on its faces, which is d over the free crystal's permittivity, both along its normal, is 15.8 mV m/N, along (x, y, z) = (0.78, 0.00, 0.63). The largest shear coefficient of any cut is 6.5 pC/N in size, with the field along b, and the shear in a plane that contains the field. The hydrostatic coefficient, which is the polarisation that an equal pressure on all sides gives, is 6.9 pC/N in size. For a field along the polar axis, in whichever sense gives the larger result, the least of the three principal strain coefficients is 1.6 pC/N, so the crystal swells in every direction.", "The remaining notes are on the crystal's structure and ground state.", "The crystal lies 20 meV per atom above another structure of this formula, a measured one (COD 1528988) in space group P2_1/c."]}, "run_times": {"this_property": ["r²SCAN DFPT Γ-point phonons, permittivity and Born charges with their ground state (12 atoms, 96 k-points): 3.4 min on 16 vCPUs (AMD EPYC).", "r²SCAN single point with Berry-phase polarisation, 7 runs (12 atoms, 5×5×5 k-mesh): 20 to 84 s each on 4 vCPUs (AMD EPYC), summing to 4.0 min.", "Together these used 70 vCPU-minutes."]}}